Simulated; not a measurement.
{"formula": "Sr2PdCu3Sb4", "space_group": "P-4m2", "property": "electric field gradients and quadrupole couplings", "method": {"name": "r²SCAN", "program": "our DFT code", "known_error": "In our tests on 74 crystals, 83 quadrupole couplings of various elements lay typically 10% from the measured ones, and within 25% four times in five, though small ones can be far off."}, "notes": ["The gradients are for atoms at rest. Vzz is the tensor's principal value of largest size. A coupling is the size of eQVzz/h, for the isotope's tabulated quadrupole moment Q (Stone, IAEA, INDC(NDS)-0833, 2021). A site's number counts its element's sites in the structure's order.", "Spin–orbit coupling is left out, which can move the gradients at and beside Sb. In our tests it moved some heavy elements' by next to nothing, and Bi's in Bi₂Se₃ by over half.", "The gradient at Pd is what is left of large parts that cancel. In our repeats of gradients over 0.3 × 10²¹ V/m² that passed our other checks, our DFT code's and VASP's sizes differed by over a quarter at 3 of 36 sites of Pd and 12 of 55 of Pt."], "caution": "Some of these results are doubtful; see the notes after them.", "values": {"sites": {"Sr": {"Vzz_1e21_V_per_m2": -1.07, "asymmetry": 0.83, "isotope": "87Sr", "quadrupole_coupling_size_MHz": 7.89, "highest_NQR_line_MHz": 1.24}, "Pd": {"Vzz_1e21_V_per_m2": 0.65, "asymmetry": 0.0, "isotope": "105Pd", "quadrupole_coupling_size_MHz": 10.3, "highest_NQR_line_MHz": 3.1}, "Cu1": {"Vzz_1e21_V_per_m2": 0.13, "asymmetry": 0.0, "Vzz_axis": "along c", "isotope": "63Cu", "quadrupole_coupling_size_MHz": 0.705, "highest_NQR_line_MHz": 0.353}, "Cu2": {"Vzz_1e21_V_per_m2": -1.71, "asymmetry": 0.15, "Vzz_axis": "along c (towards a neighbouring Sb)", "isotope": "63Cu", "quadrupole_coupling_size_MHz": 9.11, "highest_NQR_line_MHz": 4.57}, "Sb1": {"Vzz_1e21_V_per_m2": -26.6, "asymmetry": 0.0, "isotope": "121Sb", "quadrupole_coupling_size_MHz": 349, "highest_NQR_line_MHz": 105}, "Sb2": {"Vzz_1e21_V_per_m2": -25.6, "asymmetry": 0.0, "isotope": "121Sb", "quadrupole_coupling_size_MHz": 337, "highest_NQR_line_MHz": 101}, "Sb3": {"Vzz_1e21_V_per_m2": 0.86, "asymmetry": 0.31, "isotope": "121Sb", "quadrupole_coupling_size_MHz": 11.3, "highest_NQR_line_MHz": 3.34}}}, "structure": {"cell": {"a": 4.618, "c": 10.638}, "sites": [["Sr", "2g", 0, 0.5, 0.2388], ["Pd", "1a", 0, 0, 0], ["Cu", "1b", 0.5, 0.5, 0], ["Cu", "2g", 0, 0.5, 0.6292], ["Sb", "1c", 0.5, 0.5, 0.5], ["Sb", "1d", 0, 0, 0.5], ["Sb", "2g", 0, 0.5, 0.8706]], "relaxed_in": "r²SCAN", "starting_structure": "a calculated one from the Alexandria database"}, "ground_state": {"method": "r²SCAN", "program": "our DFT code", "energy_above_hull_meV_per_atom": 36, "magnetic_order": "none"}, "notes_on_the_results": {"notes": ["At Cu1, a coarser mesh of k-points changes the gradient by 11%.", "By Löwdin's projections, Cu1's d orbitals hold 9.78 electrons, and dxy + dx²−y² − (dxz + dyz)/2 − dz² is +0.01, with z along the axis of Vzz; Cu2's d orbitals hold 9.75 electrons, and dxy + dx²−y² − (dxz + dyz)/2 − dz² is 0.00, with z along the axis of Vzz. These counts move charge from anions to cations, so they compare only between sites with like neighbours, and to about 0.03 electron. A positive imbalance makes Vzz more positive, but uneven p orbitals, which aren't counted, often outweigh it.", "At Sr, Pd, Sb1, Sb2 and Sb3, a coarser mesh of k-points may change the gradient by up to a quarter, or by 0.04 × 10²¹ V/m² where it is small.", "Where the asymmetry is near 1, Vzz's sign and axis say little."]}, "run_times": {"this_property": ["Our DFT code, r²SCAN single point with electric field gradients (10 atoms, 1,690 k-points): 32 s on 16 vCPUs (AMD EPYC).", "Our DFT code, r²SCAN single point with electric field gradients (10 atoms, 784 k-points): 67 s on 4 vCPUs (AMD EPYC).", "Our DFT code, r²SCAN single point (10 atoms, 384 k-points): 58 s on 4 vCPUs (AMD EPYC).", "Together these used 17 vCPU-minutes."]}}